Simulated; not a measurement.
{"formula": "Rb2HfBr4F2", "space_group": "C2/m", "property": "effective masses", "method": {"name": "r²SCAN+rVV10 without spin–orbit coupling or phonons, as the bare bands' conductivity masses, averaged over each edge's carriers at 300 K", "program": "The DFT code and BoltzTraP2 26.3.1", "known_error": "In our tests against HSE06 with spin–orbit coupling, r²SCAN's mean masses were 8% off for the electrons of 12 semiconductors and 13% off for the holes of nine, which were mostly too light."}, "notes": ["A carrier's mass is the harmonic mean over directions.", "The distance to the next band is the least at one k-point, among the states within 0.1 eV of the edge.", "Values are capped at 50 mₑ. A heavier mass is only rough, and the interpolation's noise can make it far too light.", "Coordinates of k are in the reciprocal axes of the conventional cell.", "The remaining notes are on the crystal's structure and ground state.", "The gap of a halide in r²SCAN+rVV10 is typically 25 to 35% too narrow, by our tests."], "values": {"electron_mass_mₑ": 2.0, "electron_masses_by_direction_mₑ": {"along b": 0.77, "at 19° from [10−1]": 4.8, "at 19° from [101]": "over 50"}, "electron_density_of_states_mass_mₑ": 4.2, "effective_density_of_conduction_states_at_300_K_per_cm3": 2.1e+20, "conduction_bottom_at": "Γ", "distance_to_the_next_conduction_band_eV": 1.12, "hole_mass_mₑ": 1.7, "hole_masses_by_direction_mₑ": {"at 19° from [101]": 0.92, "at 19° from [10−1]": 2.8, "along b": 3.2}, "hole_density_of_states_mass_mₑ": 1.9, "effective_density_of_valence_states_at_300_K_per_cm3": 6.8e+19, "valence_top_at": "zone-boundary point k = (0, 0, 0.5)", "distance_to_the_next_valence_band_eV": 0.19}, "structure": {"cell": {"a": 11.703, "b": 7.529, "c": 5.843, "beta": 102.88}, "sites": [["Rb", "4i", 0.3283, 0, 0.6674], ["Hf", "2a", 0, 0, 0], ["Br", "8j", 0.0999, 0.2502, 0.799], ["F", "4i", 0.1366, 0, 0.267]], "relaxed_in": "r²SCAN+rVV10", "starting_structure": "a calculated one from the Alexandria database"}, "ground_state": {"method": "r²SCAN+rVV10", "program": "dft", "energy_above_hull_meV_per_atom": 52, "magnetic_order": "none"}, "notes_on_the_results": {"notes": ["Electrons, whose edge lies at Γ: 0.77 mₑ along b, 4.82 at 19° from [10−1] and 61 at 19° from [101], with a harmonic mean of 1.96. Their density-of-states mass, with all bands and valleys, is 4.16 mₑ. At the edge's own wavevector, the next band lies 1.19 eV higher. Among the states within 0.1 eV of the edge, that vertical distance falls to about 1.12 eV."]}, "run_times": {"this_property": ["r²SCAN+rVV10 single point with band energies, 5 runs (9 atoms, 45 k-points): from 5 s (bands at 295 k-points) to 11 s (bands at 320 k-points) on 16 vCPUs, summing to 40 s.", "BoltzTraP2, band interpolation and Boltzmann transport (9 atoms, 4 bands, 581 irreducible k-points): 5 s on 4 vCPUs (Intel Xeon).", "Together these used 11 vCPU-minutes."]}}